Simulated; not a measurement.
{"formula": "Au2InGa2", "space_group": "P6_3/mmc", "property": "optical response and colour of a metal", "method": {"name": "r²SCAN", "program": "dft", "known_error": "In our tests on 21 metals, its reflectance near 633 nm missed the measured one by 4 percentage points in the median, but by 19 to 28 in copper, TiN and AuAl₂, and in an earlier test by 38 in VN."}, "notes": ["The spectrum is that of independent particles, without local fields or spin–orbit coupling. The free electrons' damping isn't calculated, but taken as 0.1 eV. The transitions between bands are smeared by 0.1 eV, and their lifetimes, which would smooth peaks and dips, are left out.", "A reflectance is a flat surface's at normal incidence, and the colour is that of its mirror reflection in daylight. They and ε are means over polarisations. The film is free-standing and has that mean ε, and the sunlight is AM1.5G. The sphere is far smaller than the wavelength, and a value for a range is a mean over photon energy.", "r²SCAN puts the filled d bands of Au too high, so any transitions from them begin too low, in a true metal by some tenths of an eV.", "The lowest plasmon is taken as the first energy at which ε₁ rises through zero with an ε₂ under 2, or under 5 if that zero is sharp. The strongest peak of energy loss can lie far higher. Over 8 eV ε₁ often grazes zero, so the plasmon can be many eV wide, and another zero could have counted. Its energy hasn't been tested against measurement."], "values": {"unscreened_plasma_energy_of_free_electrons_eV": 6.59, "least_unscreened_plasma_energy_over_polarisations_eV": 5.07, "polarisation_of_plasmon_and_onset": "across c", "lowest_plasmon_eV": 10.89, "interband_onset_eV": null, "reflectance_percent": {"450 nm": 76, "550 nm": 73, "633 nm": 68, "650 nm": 67}, "permittivity_at_633_nm": {"ε1": -6.9, "ε2": 34}, "interband_ε2": {"0.5 eV": 78, "0.75 eV": 45, "1 eV": 29, "1.25 eV": 28, "1.5 eV": 24, "2 eV": 34, "3 eV": 10, "5 eV": 3.6}, "plasmonic_quality_−ε1/ε2_at_633_nm": 0.2, "colour_CIELAB": {"L*": 88, "a*": -2, "b*": -3, "C*": 3}, "sunlight_absorbed_by_an_opaque_piece_percent": 27, "daylight_through_a_10_nm_film_percent": 12, "width_of_hyperbolic_range_eV": 0.0, "absorption_of_a_small_sphere_in_water_um2_per_um3": {"400 to 700 nm": 9.1, "700 to 1350 nm": 3.9}, "mean_interband_ε2_from_800_to_2500_nm": 37}, "structure": {"cell": {"a": 4.224, "c": 13.046}, "sites": [["Au", "4f", "1/3", "2/3", 0.138], ["In", "2b", 0, 0, 0.25], ["Ga", "4f", "1/3", "2/3", 0.5626]], "relaxed_in": "r²SCAN", "starting_structure": "a calculated one from the Materials Project"}, "ground_state": {"method": "r²SCAN", "program": "dft", "energy_above_hull_meV_per_atom": 0, "magnetic_order": "none"}, "notes_on_the_results": {"notes": ["The free electrons' plasma energy is 6.59 eV (7.2 across c and 5.1 along c). The plasmon is given for light polarised across c, where the crystal conducts best. With the transitions between bands, the lowest plasmon lies at 10.89 eV, where that polarisation's ε₁ rises through zero and ε₂, with the free electrons' part, is 1.4.", "Up to 8 eV, the mean ε₂ of the transitions between bands has a local peak of 34 at 2.0 eV. For light polarised across c, the ε₂ of the transitions between bands is already over 1 at 0.3 eV, the lowest energy that is looked at, so no onset is given. A clear window, in which it stays under 1 just above the plasmon, is looked for only where the plasmon lies under 5 eV.", "At 633 nm, by axis, ε is −15 + 28i across c and 9.8 + 45i along c. Depending on the polarisation, it reflects 70% across c and 63% along c, a contrast of 7 points.", "The absorption of a small sphere of it in water has no strong, clear peak between 0.5 and 5 eV, but rises to 135 μm² per μm³ by 5 eV. The sphere's plasmon needs ε₁ near −3.5 and a small ε₂.", "From 1.36 eV to 2.09 eV, ε₁ is negative for one polarisation and positive for another. But to count as hyperbolic it has to be larger in size than ε₂ in both, and no such range is 0.05 eV wide. Within that stretch it comes nearest at 1.59 eV, where ε is −16 + 28i across c and 13 + 22i along c."]}, "run_times": {"this_property": ["r²SCAN single point with independent-particle optics (10 atoms, 400 k-points, 59 empty bands): 23 min on 4 vCPUs (AMD EPYC)."]}}